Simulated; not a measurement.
{"formula": "PdNpI6", "space_group": "C2/m", "property": "magnetic ground state among collinear orders", "method": {"name": "r²SCAN+rVV10", "program": "dft", "known_error": "On compounds of Ce, Yb and the actinides in our tests, it told rightly whether a magnet has a net moment or is an antiferromagnet in 29 of 41, and gave moments to 30 of 43 that have no magnetic order."}, "notes": ["The moments are spins alone, and a site's is that within a sphere whose radius is about 0.4 of its atom's shortest bond.", "A label such as I1 counts that element's sites, in the structure's order.", "The values with spin–orbit coupling rest on a further run, with no atom moved and the spins started along c. All the others leave it out. A small change in an actinide's spin doesn't show that the coupling matters little.", "A partly filled 5f shell has several states in r²SCAN, and a calculation can end in one that is up to 0.1 eV per atom above the lowest, with another gap and another ranking of the magnetic orders.", "The moments on neptunium are the spins alone, without the orbital moment, which opposes the spin and is usually as large or larger. The real moments on neptunium, and their order, may be quite different, or they may vanish.", "r²SCAN puts the filled 5f levels of neptunium too high and the empty ones too low, so the real gap may be much wider than r²SCAN's, as it was by 1.5 to 2 eV in our tests of three dioxides.", "With spin–orbit coupling a gap in r²SCAN+rVV10 is usually too narrow, so it needn't be nearer the real one than the gap without."], "caution": "Some of these results are doubtful; see the notes after them.", "values": {"magnetic_order": "antiferromagnetic", "kind_of_order_is_decided_in_this_method": true, "net_moment_μB_per_formula_unit": 0.0, "site_moments_μB": {"Np": [3.19, -3.19], "I1": [0.07, -0.07]}, "with_spin_orbit": {"sizes_of_spin_moments_μB": {"Np": 3.01}}, "without_it_on_the_same_k_points": {"sizes_of_spin_moments_μB": {"Np": 3.19}}, "list_of_orders": [{"order": "the ground state's order (spins opposed in half of the Np–Np pairs at 7.06 Å and none at 7.66 Å)", "energy_meV_per_magnetic_atom": -187}, {"order": "spins opposed in half of the Np–Np pairs at 7.06 Å and all at 7.66 Å", "energy_meV_per_magnetic_atom": -185}, {"order": "spins opposed in none of the Np–Np pairs at 7.06 Å and all at 7.66 Å", "energy_meV_per_magnetic_atom": -9.6}, {"order": "spins opposed in all of the Np–Np pairs at 7.06 Å and none at 7.66 Å", "energy_meV_per_magnetic_atom": -8.7}, {"order": "parallel spins", "energy_meV_per_magnetic_atom": 0}]}, "structure": {"cell": {"a": 7.513, "b": 12.026, "c": 8.195, "beta": 122.33}, "sites": [["Pd", "2a", 0, 0, 0], ["Np", "2c", 0, 0, 0.5], ["I", "4i", 0.459, 0, 0.733], ["I", "8j", 0.0121, 0.1639, 0.2241]], "relaxed_in": "r²SCAN+rVV10", "starting_structure": "a calculated one from the Alexandria database"}, "ground_state": {"method": "r²SCAN+rVV10", "program": "dft", "energy_above_hull_meV_per_atom": 46}, "notes_on_the_results": {"notes": ["By their coarse meshes of k-points, the list's energies can be several meV off.", "Started from a learned potential's guess instead, DFT relaxes the crystal into another form, with space group C2/m and 39.31 Å³ per atom, which is 10 meV per atom lower, and which the energy above the hull doesn't count. That form is antiferromagnetic, with moments of up to 3.17 μB within atomic spheres.", "Spins are opposed in half of the Np–Np pairs at 7.09 Å and in all at 7.51 Å. The spins form alternating (1 1 −1) layers, 5.9 Å apart. With its spins parallel, the net moment is 3.00 μB per formula unit, which counts the spin outside the spheres too.", "This is the lowest state found from ten collinear starts. The list's distances and energies, per Np, are from rougher runs with fewer k-points, on the structure relaxed from parallel spins. With the two compared states relaxed and with the full k-points, this state lies 4.0 meV per Np below parallel spins. The list leaves out further states, from −2.7 up.", "The list's differences are far larger than the final runs', so its states probably have other fillings of the orbitals, and those differences aren't couplings of the spins.", "The ground state's band edges weren't searched for again with spin–orbit coupling, so its gap with that may be too wide."]}}